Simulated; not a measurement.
{"material": "amorphous SiO₂/largely crystalline HfO₂ with an oxide layer of 50% Ra and 50% Zr, at 10.9×10¹⁴ cations/cm²", "family": "thinner and thicker dipole layers between amorphous silica and largely crystalline hafnia", "design": {"dopant": "Ra", "codopant": "Zr", "share": 50, "cations": 12}, "added_cations_1e14_per_cm2": {"Ra": 5.44, "Zr": 5.44}, "method": "Learned potentials made this structure. NEP89 quenched the two films, and PET-MAD relaxed them, and then, with every mass set to 25 u, melted the middle of the stack at 5000 K, held it at 3200 K for 4.5 ps, cooled it to 1400 K in 9 ps and then to 100 K, and relaxed it. r²SCAN at 500 eV (PAW, Γ point, dipole correction) then relaxed it for up to 12 steps, towards 0.12 eV/Å. Atoms tagged 0 stayed where the potentials put them, and those tagged 2 moved as one body. The undoped stacks' and crystalline oxides' values were calculated beforehand in the DFT code, with the same PAW files. A threshold shift is the vacuum step of a blank, which is the same stack with a layer of HfO₂, less this stack's. The blank's layer has as many cations as this one. What HSE06 adds to the blank is taken from a blank with eight. No cell was tested for whether bonds still join the silica to the hafnia.", "check_against_measurements": "At this dose the method failed its check. With La, Al and Y, mean shifts from the blank were 0.37 V off, where predicting no shift gives 0.29, though the three came out in the measured order. From the stack with no layer, which wasn't the check's zero, they were 0.20 V off. The measured values were interpolated or scaled from other doses, and the other elements and quantities are unchecked at this one. No measured shift was compared for Ra. No measured shift was compared for Zr.", "limits": "There is no silicon channel, gate metal or fixed charge, and the layer was put at the interface by hand. The potentials have no explicit long-range electrostatics. PET-MAD's energies favour large dipoles more than r²SCAN's do, so it probably exaggerates differences between layers. The slab's free faces can set its gap. The melt's height is fixed by an assumed volume for each oxide, which the added thickness mostly repeats.", "note": "This is one small glass. Its step scatters from glass to glass by 0.6 to 1.2 V, depending on the layer, so only the mean of many is a prediction. A state's shares are as the DFT code divides it among the atoms, and another division would give other shares.", "zero_of_the_shifts": "The blank only adds HfO₂ to HfO₂, which should shift nothing, yet its vacuum step lies 0.41 ± 0.05 V from that of the stack with no layer, for an unknown cause. So the zero of these shifts is unsure by about that much, and those from the blank were mostly more negative than the measured ones.", "threshold_shift_of_all_cells_V": {"mean": -0.946, "standard_error": 0.072, "cells": 127, "mean_from_the_stack_with_no_layer": -0.534}, "r2SCAN": {"vacuum_step_hafnia_less_silica_eV": -1.516, "slab_gap_eV": 3.608, "highest_filled_state_shares": {"O": 0.93, "Si": 0.04, "Hf": 0.0, "Zr": 0.0, "Ra": 0.03}, "lowest_empty_state_shares": {"O": 0.47, "Si": 0.0, "Hf": 0.53, "Zr": 0.0, "Ra": 0.0}, "threshold_shift_V": 0.057, "largest_force_left_eV_per_angstrom": 0.108, "dopants": {"Ra": {"effective_coordination_number": 6.19, "oxygen_bond_angstrom": 2.796, "share_of_its_oxygens_on_Si": 0.33, "share_of_its_oxygens_on_Hf": 0.58}, "Zr": {"effective_coordination_number": 5.32, "oxygen_bond_angstrom": 2.072, "share_of_its_oxygens_on_Si": 0.35, "share_of_its_oxygens_on_Hf": 0.58}}, "Si_O_Si_bridges": 41, "oxygens_on_one_Si": 14, "O_O_bonds": 0}, "structure_from_the_learned_potentials": {"cell_angstrom": [10.5, 10.5, 31.0], "elements": "O O O O O O O O O Si O O Si Si O Si Si Si O O O O O O O Si O O O O O Si O O O O O O O O O O Si Si Si O Si O O O Si O O O Si Si O O Si Si Si O Si O Si Si O O Si O Si Si O Hf O O O O O O O Hf Hf O O O Hf Hf O Hf O O O Hf Hf O Hf O O O Hf O O O O O O Hf O O O O Hf O O Hf O Hf Hf O O O O Hf O Hf O O O O O Hf O Hf Hf O Hf Hf O Hf O Hf O O Zr Ra O Zr O Zr Ra O Zr O O Ra O O Ra Ra O Zr O O O Ra O O O O O O O Zr", "tags": "100100010010101110101101110110001101111000110010000000101110111110110000222121121221112121122211111112121211212221111122122112111222221221222122111111111111111111111111111111", "positions_angstrom": [[2.644, 2.411, 10.249], [7.977, 2.748, 6.827], [0.426, 9.484, 7.41], [4.468, 2.438, 12.458], [2.584, 2.646, 5.7], [4.185, 0.449, 6.161], [9.515, 9.741, 5.223], [1.729, 5.688, 9.97], [2.039, 4.202, 7.726], [7.746, 1.691, 8.023], [7.314, 1.279, 12.002], [6.371, 1.012, 7.566], [2.576, 1.022, 9.42], [0.568, 9.525, 5.783], [7.414, 2.736, 19.612], [5.322, 5.054, 9.594], [2.033, 5.608, 11.558], [9.56, 9.828, 8.197], [6.412, 9.821, 10.438], [1.297, 8.131, 5.286], [8.508, 6.211, 10.02], [4.028, 0.385, 9.726], [8.597, 4.931, 5.586], [7.635, 9.301, 12.854], [7.578, 2.226, 9.544], [4.316, 1.07, 13.324], [0.085, 3.268, 6.198], [7.263, 5.808, 15.672], [5.558, 6.17, 10.799], [8.351, 9.051, 7.442], [9.152, 0.88, 8.027], [5.559, 10.349, 6.819], [4.927, 1.38, 14.774], [6.45, 7.367, 17.4], [2.138, 6.81, 7.461], [1.406, 0.183, 10.131], [9.641, 9.544, 9.81], [9.709, 1.534, 10.914], [3.142, 6.732, 11.972], [9.245, 4.48, 8.17], [2.243, 1.184, 7.852], [7.773, 6.522, 7.537], [4.51, 8.165, 14.284], [4.592, 7.277, 11.474], [9.147, 3.828, 6.661], [1.614, 5.299, 5.403], [3.672, 3.142, 11.234], [8.038, 7.598, 5.2], [1.598, 0.23, 5.45], [6.657, 4.666, 8.797], [1.607, 3.85, 6.208], [4.051, 5.562, 8.72], [10.165, 6.702, 6.566], [6.602, 9.758, 5.679], [8.242, 2.28, 11.026], [1.216, 6.734, 6.126], [2.721, 0.854, 13.4], [5.34, 9.112, 15.274], [5.015, 9.612, 9.622], [2.69, 1.112, 6.283], [6.068, 8.249, 18.68], [0.089, 9.993, 12.278], [6.698, 10.259, 12.002], [4.26, 8.394, 10.379], [10.435, 0.102, 10.787], [8.066, 5.465, 8.717], [4.877, 3.727, 10.38], [8.268, 3.65, 11.823], [8.619, 6.443, 6.164], [5.19, 9.317, 8.051], [2.451, 5.576, 8.474], [8.099, 9.102, 5.83], [5.473, 3.919, 23.982], [4.003, 7.419, 25.37], [2.708, 2.172, 25.745], [3.808, 5.686, 21.678], [5.15, 9.169, 25.795], [6.793, 5.696, 22.137], [1.813, 8.429, 17.107], [8.003, 3.92, 23.792], [5.297, 3.929, 20.77], [6.59, 5.669, 24.273], [1.339, 2.172, 24.27], [3.82, 1.661, 20.931], [9.276, 7.883, 21.337], [0.327, 5.292, 18.776], [1.34, 9.171, 24.268], [10.212, 5.962, 20.573], [10.401, 2.169, 25.796], [1.715, 6.602, 17.987], [8.455, 3.912, 17.264], [2.708, 9.174, 25.742], [2.707, 5.675, 25.744], [4.003, 0.419, 25.372], [7.315, 3.829, 21.438], [9.288, 0.04, 20.635], [3.435, 3.56, 21.76], [2.944, 6.881, 19.622], [2.895, 3.877, 19.821], [2.956, 8.679, 14.022], [4.457, 5.45, 19.608], [2.753, 7.421, 23.785], [3.576, 9.184, 21.51], [5.148, 5.668, 25.795], [0.657, 0.302, 15.484], [7.958, 5.672, 25.749], [1.982, 0.383, 19.48], [3.089, 2.027, 18.913], [0.223, 3.921, 23.983], [7.146, 9.169, 22.169], [0.224, 7.421, 23.982], [10.402, 9.171, 25.795], [9.254, 7.42, 25.375], [0.96, 9.331, 22.161], [1.703, 2.21, 22.134], [1.784, 6.878, 14.391], [3.622, 5.607, 17.646], [1.423, 10.316, 17.357], [4.002, 3.918, 25.373], [8.003, 0.42, 23.791], [9.26, 7.619, 17.387], [7.959, 2.172, 25.75], [8.005, 7.419, 23.791], [2.384, 0.261, 21.559], [1.151, 6.012, 21.999], [6.59, 2.171, 24.275], [4.062, 6.704, 14.942], [6.817, 2.168, 22.264], [5.586, 7.278, 19.932], [2.753, 0.421, 23.786], [5.475, 0.421, 23.983], [9.256, 0.419, 25.374], [0.224, 0.42, 23.979], [1.338, 5.672, 24.269], [2.689, 7.345, 21.577], [5.15, 2.17, 25.8], [6.591, 9.17, 24.273], [9.302, 9.704, 22.295], [5.477, 7.42, 23.982], [9.253, 3.92, 25.377], [7.959, 9.173, 25.748], [7.287, 7.37, 21.259], [2.75, 3.921, 23.789], [10.4, 5.671, 25.798], [1.308, 9.983, 13.841], [10.044, 2.482, 19.295], [1.594, 2.414, 17.681], [8.187, 5.915, 17.583], [0.365, 8.184, 14.346], [9.486, 8.766, 19.13], [6.114, 0.496, 20.55], [0.953, 5.909, 12.742], [6.687, 3.008, 17.771], [5.167, 10.405, 12.619], [7.408, 8.857, 19.392], [2.545, 3.22, 15.49], [1.447, 5.814, 15.957], [4.937, 1.919, 18.201], [8.731, 6.899, 12.175], [8.431, 9.363, 15.466], [6.967, 1.225, 16.661], [5.132, 0.295, 16.582], [6.147, 5.011, 18.289], [0.608, 7.71, 19.551], [10.002, 10.302, 17.981], [7.236, 3.233, 14.181], [5.18, 9.494, 18.216], [2.71, 4.205, 11.999], [8.289, 6.367, 19.654], [3.201, 0.631, 16.857], [9.272, 4.292, 21.114], [5.264, 7.759, 12.88], [5.351, 3.831, 16.039], [5.33, 5.755, 16.381]]}, "structure_after_r2SCAN": {"cell_angstrom": [10.5, 10.5, 31.0], "elements": "O O O O O O O O O Si O O Si Si O Si Si Si O O O O O O O Si O O O O O Si O O O O O O O O O O Si Si Si O Si O O O Si O O O Si Si O O Si Si Si O Si O Si Si O O Si O Si Si O Hf O O O O O O O Hf Hf O O O Hf Hf O Hf O O O Hf Hf O Hf O O O Hf O O O O O O Hf O O O O Hf O O Hf O Hf Hf O O O O Hf O Hf O O O O O Hf O Hf Hf O Hf Hf O Hf O Hf O O Zr Ra O Zr O Zr Ra O Zr O O Ra O O Ra Ra O Zr O O O Ra O O O O O O O Zr", "tags": "100100010010101110101101110110001101111000110010000000101110111110110000222121121221112121122211111112121211212221111122122112111222221221222122111111111111111111111111111111", "positions_angstrom": [[2.553, 2.331, 10.263], [7.977, 2.748, 6.827], [0.426, 9.484, 7.41], [4.388, 2.231, 12.387], [2.584, 2.646, 5.7], [4.185, 0.449, 6.161], [9.515, 9.741, 5.223], [1.667, 5.581, 9.925], [2.039, 4.202, 7.726], [7.746, 1.691, 8.023], [7.388, 1.102, 11.984], [6.371, 1.012, 7.566], [2.534, 0.95, 9.424], [0.568, 9.525, 5.783], [7.096, 2.258, 19.481], [5.294, 4.942, 9.575], [2.012, 5.521, 11.507], [9.56, 9.828, 8.197], [6.468, 9.835, 10.312], [1.297, 8.131, 5.286], [8.5, 6.179, 10.037], [3.98, 0.304, 9.748], [8.597, 4.931, 5.586], [7.558, 9.055, 12.745], [7.572, 2.219, 9.55], [4.184, 0.798, 13.154], [0.085, 3.268, 6.198], [6.94, 5.35, 15.492], [5.488, 5.958, 10.861], [8.351, 9.051, 7.442], [9.152, 0.88, 8.027], [5.559, 10.349, 6.819], [4.65, 1.015, 14.674], [6.102, 6.885, 17.241], [2.138, 6.81, 7.461], [1.367, 0.083, 10.094], [9.589, 9.529, 9.782], [9.735, 1.544, 10.851], [3.019, 6.751, 11.785], [9.245, 4.48, 8.17], [2.243, 1.184, 7.852], [7.773, 6.522, 7.537], [4.306, 7.825, 14.244], [4.542, 7.144, 11.427], [9.147, 3.828, 6.661], [1.614, 5.299, 5.403], [3.669, 3.031, 11.172], [8.038, 7.598, 5.2], [1.598, 0.23, 5.45], [6.657, 4.666, 8.797], [1.607, 3.85, 6.208], [4.051, 5.562, 8.72], [10.165, 6.702, 6.566], [6.602, 9.758, 5.679], [8.236, 2.197, 11.038], [1.216, 6.734, 6.126], [2.593, 0.532, 13.148], [5.175, 8.733, 15.227], [5.032, 9.581, 9.616], [2.69, 1.112, 6.283], [5.725, 7.792, 18.498], [-0.062, 9.955, 12.227], [6.725, 10.1, 11.908], [4.39, 8.292, 10.336], [10.388, 0.07, 10.748], [8.066, 5.465, 8.717], [4.844, 3.538, 10.219], [8.202, 3.526, 11.912], [8.619, 6.443, 6.164], [5.19, 9.317, 8.051], [2.451, 5.576, 8.474], [8.099, 9.102, 5.83], [5.071, 3.42, 23.789], [3.601, 6.92, 25.176], [2.305, 1.673, 25.551], [3.396, 5.213, 21.49], [4.748, 8.67, 25.602], [6.411, 5.218, 21.947], [1.494, 7.953, 16.842], [7.6, 3.421, 23.599], [4.906, 3.457, 20.602], [6.187, 5.17, 24.08], [0.937, 1.673, 24.076], [3.435, 1.185, 20.775], [8.906, 7.406, 21.152], [-0.007, 4.827, 18.632], [0.938, 8.672, 24.074], [9.817, 5.469, 20.39], [9.999, 1.67, 25.603], [1.359, 6.143, 17.819], [8.122, 3.465, 17.087], [2.306, 8.674, 25.549], [2.304, 5.176, 25.55], [3.601, -0.08, 25.179], [6.939, 3.338, 21.256], [8.922, -0.433, 20.465], [3.046, 3.102, 21.557], [2.601, 6.429, 19.442], [2.516, 3.394, 19.627], [2.782, 8.395, 14.007], [4.092, 4.984, 19.432], [2.351, 6.922, 23.592], [3.197, 8.691, 21.345], [4.746, 5.169, 25.602], [0.481, 0.023, 15.338], [7.555, 5.173, 25.556], [1.647, -0.118, 19.303], [2.777, 1.533, 18.731], [-0.179, 3.422, 23.79], [6.772, 8.668, 21.985], [-0.178, 6.922, 23.789], [9.999, 8.672, 25.602], [8.852, 6.921, 25.182], [0.588, 8.829, 21.979], [1.278, 1.701, 21.948], [1.548, 6.623, 14.442], [3.276, 5.162, 17.48], [1.14, 9.884, 17.188], [3.6, 3.419, 25.18], [7.601, -0.079, 23.597], [8.96, 7.146, 17.233], [7.557, 1.673, 25.557], [7.602, 6.92, 23.598], [2.015, -0.222, 21.362], [0.756, 5.51, 21.826], [6.188, 1.672, 24.082], [3.798, 6.35, 14.835], [6.425, 1.692, 22.09], [5.223, 6.816, 19.75], [2.351, -0.078, 23.593], [5.073, -0.078, 23.79], [8.854, -0.08, 25.18], [-0.178, -0.079, 23.786], [0.936, 5.173, 24.076], [2.256, 6.886, 21.365], [4.748, 1.67, 25.606], [6.189, 8.671, 24.079], [8.906, 9.213, 22.104], [5.075, 6.92, 23.788], [8.851, 3.421, 25.183], [7.556, 8.674, 25.554], [6.912, 6.886, 21.057], [2.348, 3.422, 23.595], [9.998, 5.172, 25.604], [1.159, 9.694, 13.708], [9.748, 1.999, 19.171], [1.276, 1.864, 17.515], [7.844, 5.463, 17.379], [0.134, 7.923, 14.196], [9.155, 8.305, 18.944], [5.736, -0.001, 20.372], [0.924, 5.69, 12.7], [6.372, 2.567, 17.666], [5.165, 10.229, 12.471], [7.077, 8.366, 19.221], [2.223, 2.706, 15.273], [1.088, 5.38, 15.84], [4.645, 1.47, 18.07], [8.474, 6.382, 12.357], [8.257, 9.028, 15.347], [6.722, 0.813, 16.546], [4.885, -0.094, 16.442], [5.795, 4.547, 18.149], [0.278, 7.256, 19.402], [9.713, 9.82, 17.791], [7.05, 2.8, 14.233], [4.855, 9.052, 18.069], [2.853, 4.201, 11.939], [7.926, 5.873, 19.474], [2.942, 0.156, 16.754], [8.904, 3.82, 20.978], [5.15, 7.514, 12.886], [5.011, 3.384, 15.909], [4.987, 5.285, 16.237]]}, "run_times": ["melt and quench of 2 cells with the learned potential PET-MAD, 64 runs (174 atoms): 2,303 to 6,166 s each on 4 vCPUs (AMD EPYC, Intel Xeon).", "r²SCAN relaxation, 127 runs (174 atoms): 258 to 2,136 s each on 16 vCPUs (AMD EPYC, Intel Xeon).", "HSE06 single point, 4 runs (174 atoms): 678 to 1,135 s each on 16 vCPUs (AMD EPYC)."]}